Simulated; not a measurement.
{"formula": "CuInSe2", "space_group": "I-42d", "property": "shifts of the vibrations at Γ with pressure", "method": {"name": "harmonic modes at Γ, from force constants by perturbation theory in r²SCAN, in cells with 2% less and more volume, with the shape and atoms relaxed", "program": "The DFT code, with our own scripts for the modes and their slopes", "known_error": "In our only test on a metal, Sb, the slope was nearly twice the measured one, while in 14 insulators without moments, half of 62 measured slopes, all under 10 cm⁻¹ per GPa, were met within 0.4."}, "notes": ["A Grüneisen parameter is −d ln ν/d ln V, and a slope is that times the frequency over the bulk modulus, both at zero pressure and 0 K.", "In our tests, two codes' Grüneisen parameters differed by up to 0.15 for lines above 170 cm⁻¹, and mostly by up to 0.4 for those from 90 to 150, and none under 90 was compared. For a line near 90 cm⁻¹ that pressure softens fast, they were −5.9 and −4.4.", "The k-points can move a metal's low modes far: in our tests a denser mesh raised one by half in one metal, and made a large imaginary one real in another.", "The remaining notes are on the crystal's structure and ground state.", "r²SCAN puts Cu's and Ag's filled d levels too high, so such a compound's gap is typically 0.6 to 1.1 eV too narrow, and can close."], "caution": "Some of these results are doubtful; see the notes after them.", "structure": {"cell": {"a": 5.803, "c": 11.672}, "sites": [["Cu", "4a", 0, 0, 0], ["In", "4b", 0, 0, 0.5], ["Se", "8d", 0.2203, 0.25, 0.125]], "relaxed_in": "r²SCAN", "starting_structure": "a measured one from the Crystallography Open Database"}, "values": {"highest_mode_slope_cm-1_per_GPa": 5.8, "highest_mode_gruneisen_parameter": 1.69, "least_gruneisen_parameter_of_modes_from_50_cm-1": -1.6, "modes": [{"frequency_cm-1": 58, "symmetry": "E", "allowed_in": "Raman and infrared", "gruneisen_parameter": -1.6, "slope_cm-1_per_GPa": -1.5, "kinetic_energy_and_motion": "Cu 43%, Se 33%, In 25%"}, {"frequency_cm-1": 72, "symmetry": "E", "allowed_in": "Raman and infrared", "gruneisen_parameter": -0.6, "slope_cm-1_per_GPa": -0.7, "kinetic_energy_and_motion": "In 45%, Se 31%, Cu 24%"}, {"frequency_cm-1": 135, "symmetry": "E", "allowed_in": "Raman and infrared", "gruneisen_parameter": 2.3, "slope_cm-1_per_GPa": 5.1, "kinetic_energy_and_motion": "Cu 77%, In 18%; stretches Cu–Se"}, {"frequency_cm-1": 170, "symmetry": "A1", "allowed_in": "Raman", "gruneisen_parameter": 1.57, "slope_cm-1_per_GPa": 4.4, "kinetic_energy_and_motion": "Se 100%"}, {"frequency_cm-1": 175, "symmetry": "B2", "allowed_in": "Raman and infrared", "gruneisen_parameter": 2.63, "slope_cm-1_per_GPa": 7.5, "kinetic_energy_and_motion": "Se 51%, Cu 38%; stretches Cu–Se"}, {"frequency_cm-1": 176, "symmetry": "E", "allowed_in": "Raman and infrared", "gruneisen_parameter": 2.69, "slope_cm-1_per_GPa": 7.7, "kinetic_energy_and_motion": "Se 59%, Cu 33%; stretches Cu–Se"}, {"frequency_cm-1": 201, "symmetry": "E", "allowed_in": "Raman and infrared", "gruneisen_parameter": 1.67, "slope_cm-1_per_GPa": 5.5, "kinetic_energy_and_motion": "Se 60%, In 37%"}, {"frequency_cm-1": 204, "symmetry": "E", "allowed_in": "Raman and infrared", "gruneisen_parameter": 1.6, "slope_cm-1_per_GPa": 5.3, "kinetic_energy_and_motion": "Se 66%, In 34%"}, {"frequency_cm-1": 207, "symmetry": "B2", "allowed_in": "Raman and infrared", "gruneisen_parameter": 1.68, "slope_cm-1_per_GPa": 5.7, "kinetic_energy_and_motion": "Se 74%, In 21%"}, {"frequency_cm-1": 211, "symmetry": "B1", "allowed_in": "Raman", "gruneisen_parameter": 1.69, "slope_cm-1_per_GPa": 5.8, "kinetic_energy_and_motion": "Se 68%, In 30%"}], "other_modes_as_cm-1_and_gruneisen_parameter": [[66, -0.4], [79, -0.1], [150, 2.1], [170, 1.8], [186, 1.39]], "bulk_modulus_GPa": 61, "percent_change_of_axes_for_1_percent_of_volume": {"a": 0.34, "c": 0.32}}, "measured": ["The measured highest infrared-active phonon that isn't an LO mode is 212 cm⁻¹, by far-infrared reflectivity, on a crystalline sample (Nikolic et al., Fizika, 1978).", "A measured frequency includes anharmonicity, which a harmonic one leaves out, and a mode that the measurement doesn't see can lie higher.", "Measured: bulk modulus 48 GPa (chalcopyrite).", "Measured: bulk modulus 75 GPa.", "Measured: bulk modulus 72 GPa (X-ray diffraction in a diamond anvil cell)."], "ground_state": {"method": "r²SCAN", "program": "dft", "energy_above_hull_meV_per_atom": 0, "magnetic_order": "none"}, "notes_on_the_results": {"notes": ["If it's really a metal, free electrons largely hide the infrared lines.", "A separate calculation of its harmonic spectrum, by frozen waves, found no imaginary mode at its own wavevectors."]}, "run_times": {"this_property": ["r²SCAN relaxation in a fixed cell, 5 runs (8 atoms, 432 k-points): from 20 s to 34 s (both of those: 2 steps) on 16 vCPUs, summing to 2.1 min.", "r²SCAN DFPT Γ-point phonons with their ground state, 3 runs (8 atoms, 432 k-points): 15 to 20 min each on 16 vCPUs, summing to 54 min.", "Together these used 15 vCPU-hours."]}}